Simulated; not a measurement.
{"formula": "EuTiO3", "space_group": "Pm-3m", "property": "the elastic constants, and the bulk, shear and Young's moduli, in HSE06+D3", "method": {"name": "small strains in HSE06, starting from the crystal as relaxed in HSE06+D3", "program": "dft", "run_in": "HSE06+D3", "as_run": ["The DFT code strained the relaxed crystal in HSE06+D3. Its stresses aren't corrected for its coarse k-mesh, since r²SCAN may not hold this insulator's state."], "in_general": "The crystal is relaxed in HSE06, with D3 dispersion if its ground state is in HSE06+D3 or has layers, chains or molecules, and strained slightly along each independent direction, in its magnetic order. Each cell's atoms are relaxed on a coarse k-mesh, and r²SCAN's change of stress on a fine one corrects for that, except in magnetic, correlated or nearly gapless insulators. The moduli are Hill's means at 0 K. The DFT code relaxes the crystal and each strained cell's atoms, and gives the stresses. Our own scripts combine them and fit the constants."}, "notes": ["The DFT code strained the relaxed crystal in HSE06+D3. Its stresses aren't corrected for its coarse k-mesh, since r²SCAN may not hold this insulator's state."], "values": {"bulk_modulus_in_HSE06+D3_in_GPa": 208, "shear_modulus_in_HSE06+D3_in_GPa": 130, "Young's_modulus_in_HSE06+D3_in_GPa": 323}, "structure": {"cell": {"a": 3.86}, "sites": [["Eu", "1a", 0, 0, 0], ["Ti", "1b", 0.5, 0.5, 0.5], ["O", "3c", 0, 0.5, 0.5]], "relaxed_in": "HSE06+D3", "starting_structure": "a measured one from the Crystallography Open Database"}, "notes_on_the_results": {"notes": ["Elastic constants in GPa (atoms relaxed under strains of about 1%): C₁₁ = 393, C₁₂ = 116, C₄₄ = 125.", "A polycrystal, by Hill's mean: bulk modulus 208 GPa, shear modulus 130 GPa, Young's modulus 323 GPa, Poisson's ratio 0.24."]}, "run_times": {"this_calculation": ["HSE06+D3 relaxation in a fixed cell for the elastic constants, 3 runs (10 atoms, 5×5×5 k-mesh, spin-polarised, 1 step): 18 to 34 s each on 16 vCPUs, summing to 84 s."]}}